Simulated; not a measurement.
{"formula": "RhPd3In4", "space_group": "P4/mmm", "property": "magnetic moments under pressure", "method": {"name": "r²SCAN, from cells of slightly less and more volume with the shape and atoms relaxed, at 0 K", "program": "dft", "known_error": "In our tests of r²SCAN on three strongly magnetic metals, the net moment's fall with pressure was within 12% of the measured one in two of them, but three times too small in YFe₂, and in 29 crystals whose d ln m/d ln V was 1 or more, another meta-GGA found no magnetic order in half, and typically differed by a factor of two in the rest."}, "caution": "The crystal's structure or ground state is in some doubt; see the notes after the results.", "values": {"log_moment_slope_with_log_volume": null, "hydrostatic_bulk_modulus_GPa": 141}, "structure": {"cell": {"a": 3.215, "c": 13.306}, "sites": [["Rh", "1a", 0, 0, 0], ["Pd", "1b", 0, 0, 0.5], ["Pd", "2g", 0, 0, 0.2467], ["In", "2h", 0.5, 0.5, 0.1214], ["In", "2h", 0.5, 0.5, 0.3739]], "relaxed_in": "r²SCAN", "starting_structure": "a calculated one from the Alexandria database"}, "ground_state": {"method": "r²SCAN", "program": "dft", "energy_above_hull_meV_per_atom": 13, "magnetic_order": "antiferromagnetic", "kind_of_order_is_decided_in_this_method": false}, "notes_on_the_results": {"notes": ["With 2% less and more volume (steps of 0.02 in ln V), and the shape and atoms relaxed, in the same magnetic order, the pressure changes by +2.97 and −2.67 GPa, which is a bulk modulus of 141 GPa. Each 1% of volume changes a by 0.34% and c by 0.33%.", "The moments are too weak for a slope, at 0.020 μB per atom. From the squeezed cell to the stretched one, the integral of the spin density's size is 0.018, 0.020 and 0.022 μB per atom.", "The remaining notes are on the crystal's structure and ground state.", "The magnetic order is undecided, since the lowest states are too close to rank with confidence. DFT often gives a metal weak moments that the real one lacks, so this one's may not be real."]}, "run_times": {"this_property": ["r²SCAN relaxation in a fixed cell, 7 runs (16 atoms, 324 k-points, spin-polarised): from 28 s to 96 s (both of those: 3 steps) on 16 vCPUs, summing to 6.2 min."]}}